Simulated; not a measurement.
{"material": "an amorphous solid of 3.9% Ag, 33.6% Sb, 62.5% Te by atoms", "nominal_atomic_percent": {"Ag": 3.9, "Sb": 33.6, "Te": 62.5}, "how_its_cells_were_made": "The learned potential PET-MAD-S 1.6 cooled 6 melts of about 101 atoms (starting temperature 900 to 1100 K) at 7.4 to 8.5 K/ps, under 1 GPa and with its pressure corrected to DFT's, to 45% of their starting temperature, and then to 300 K in a few ps. VASP, in r²SCAN+rVV10 without spin, then relaxed each glass's atoms and volume at 0 K. The melts were cooled under a load, which was chosen to bring six trial glasses near their measured densities. So fast a quench leaves more disorder than a real glass has, and the composition may really crystallise or unmix.", "cell": "Number 2 of 6. One cell's values scatter about the glass's.", "atoms_in_the_cell": {"Ag": 4, "Sb": 34, "Te": 63}, "structure": {"method": "A learned potential's quench, last relaxed in r²SCAN+rVV10 by our DFT code.", "cubic_cell_side_angstrom": 15.222, "positions_angstrom": {"Ag": [[10.46, 8.31, 0.94], [8.15, 11.65, 8.92], [5.88, 4.39, 9.9], [3.84, 5.52, 6.19]], "Sb": [[8.22, 14.86, 6.78], [7.18, 13.29, 15.11], [13.71, 13.91, 12.67], [13.97, 5.3, 4.83], [3.12, 0.59, 8.22], [4.04, 2.3, 3.3], [10.93, 6.13, 9.67], [14.77, 3.06, 10.17], [4.06, 0.47, 12.32], [4.23, 13.65, 5.29], [2.92, 6.1, 2.89], [10.4, 4.66, 7.19], [15.1, 10.24, 12.85], [11.18, 14.19, 10.34], [2.92, 4.39, 8.91], [6.62, 14.52, 2.48], [0.12, 12.79, 10.44], [14.75, 11.81, 5.13], [7.84, 6.97, 13.08], [14.08, 13.91, 1.75], [1.72, 0.77, 15.1], [6.96, 9.54, 3.02], [1.04, 7.6, 9.98], [10.58, 12.5, 1.88], [11.43, 1.19, 8.55], [3.2, 9.74, 4.54], [7.07, 7.77, 9.07], [9.21, 2.12, 13.43], [10.73, 3.72, 2.57], [10.66, 10.38, 11.53], [13.09, 2.85, 0.3], [10.1, 11.9, 4.67], [1.72, 6.99, 14.14], [5.93, 4.12, 15.22]], "Te": [[0.46, 9.54, 8.0], [3.88, 10.3, 1.77], [4.96, 5.3, 12.39], [13.32, 6.25, 2.23], [8.01, 6.04, 6.43], [14.43, 5.78, 12.51], [4.75, 12.15, 14.48], [0.29, 1.05, 2.3], [4.04, 11.19, 8.26], [4.18, 7.79, 0.54], [14.06, 14.21, 8.32], [13.56, 8.22, 11.3], [8.76, 14.56, 11.64], [15.02, 1.62, 7.73], [11.97, 5.05, 13.95], [5.36, 1.04, 5.72], [11.95, 6.82, 6.17], [13.06, 13.97, 4.54], [9.99, 0.25, 4.63], [5.98, 4.37, 3.0], [12.51, 2.9, 4.75], [8.53, 5.21, 10.89], [14.94, 2.0, 13.48], [7.21, 12.44, 4.33], [8.42, 2.44, 3.68], [11.15, 0.79, 15.03], [10.12, 6.5, 3.23], [5.06, 7.63, 4.65], [8.05, 11.69, 11.7], [9.05, 9.25, 4.92], [3.87, 13.76, 2.48], [0.57, 5.2, 1.19], [10.45, 8.11, 13.3], [12.18, 11.7, 13.7], [5.58, 1.48, 10.22], [3.57, 7.13, 8.54], [0.13, 5.02, 8.19], [15.22, 8.87, 0.04], [6.47, 10.15, 7.37], [9.77, 8.67, 8.91], [3.12, 3.46, 0.4], [6.13, 4.16, 7.13], [5.15, 13.8, 8.82], [10.3, 12.98, 7.89], [6.65, 1.44, 14.54], [8.53, 10.93, 0.74], [1.68, 14.2, 6.25], [2.49, 4.17, 11.77], [1.67, 0.25, 10.76], [1.08, 8.08, 3.9], [12.68, 9.88, 4.48], [7.83, 7.15, 1.52], [9.09, 4.51, 14.99], [2.19, 3.78, 4.81], [6.47, 9.06, 11.61], [12.35, 10.27, 1.74], [13.48, 10.74, 9.18], [8.7, 1.89, 8.46], [11.96, 3.0, 10.64], [0.7, 13.17, 14.36], [0.68, 11.95, 2.56], [4.83, 13.01, 11.81], [2.43, 9.16, 12.01]]}}, "density": {"method": "The volume that VASP's r²SCAN+rVV10 gave after the learned potential's quench.", "known_error": "It was about 4% under the measured density in 32 chalcogenide glasses and films.", "g_per_cm3": 5.94}, "thermal_conductivity": {"method": "Calculated by the harmonic theory of Allen and Feldman, in r²SCAN+rVV10 without spin, by our plane-wave PAW DFT code. That relaxed the cell's atoms again at its volume, to 0.003 eV/Å, and found its force constants by perturbation theory, at 420 eV and Γ. They were interpolated to 4×4×4 wavevectors, with the long-ranged forces of the Born charges. A mode's diffusivity sums its couplings to the others by the heat flux, and we gave that sum's delta function a Gaussian's standard deviation of 0.26 meV, which is four spacings of the lower half of the modes. The modes have Bose–Einstein statistics, and the structure is frozen at every temperature. Anharmonicity, the long free paths of sound waves, any electrons' heat and a film's interfaces are left out.", "known_error": "It usually reads low, and it failed its check on changes. For about 35 chalcogenide glasses and films at room temperature, it gave a median of about 0.75 of the measured value, and 0.6 to 1.15 for eight in ten. Most bulk selenides read about 0.7, as did Ge₂Sb₂Te₅, the best-measured film, while one laboratory's films and two Te-rich glasses mostly read high. It followed the changes among bulk Ge–Ga–Se glasses, but among like tellurides it did worse than assuming none. Other temperatures are unchecked, and many such glasses soften or crystallise below 600 K.", "cautions": ["Some of these results are doubtful; see the notes after them."], "at_300_k_w_per_m_k": 0.156, "along_x_y_and_z_at_300_k_w_per_m_k": [0.163, 0.167, 0.137], "by_temperature_w_per_m_k": {"100 K": 0.147, "150 K": 0.152, "200 K": 0.154, "250 K": 0.155, "300 K": 0.156, "400 K": 0.156, "500 K": 0.157, "600 K": 0.157}, "notes_on_the_results": {"cautions": ["In this cell, some interpolated modes away from Γ are imaginary, and are left out."]}}, "dielectric_response": {"method": "Perturbation theory in r²SCAN+rVV10 by our DFT code, on one shifted k-point, with the ions' part from the harmonic modes at Γ. One soft mode can dominate that part in a cell.", "known_error": "These weren't checked against measurements, and defect levels in a quenched cell's gap can inflate them. In 99 chalcogenide cells the electronic constant was a median 6% above that of a method in VASP, and the static one 9%. In this cell, the program warned that the k-points may be too few for this response.", "electronic_dielectric_constant": 20.3, "static_dielectric_constant": 49.0, "mean_born_charges_e": {"Ag": 0.92, "Sb": 2.94, "Te": -1.65}}, "run_times": ["r²SCAN+rVV10 relaxation, perturbation theory with a field and Allen–Feldman sums in our DFT code (101 atoms): 5,641 s on 16 vCPUs (AMD EPYC)."]}